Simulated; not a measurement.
{"fragment": "NH2NH", "formula": "H3N2", "covered_by": "PhEt*, 2 in the cell, or 1.2 a nm²", "abbreviations": {"PhEt": "ethylbenzene, C8H10"}, "face": "Mo(321)", "about": "Part of a network of reactions for the thermal atomic layer deposition of Mo on itself. The slab was cut from the crystal at rev-vdW-DF2's lattice (a = 3.149 Å), and is 8.2 Å thick, with its lowest 45% of atoms held. It has narrow (110) terraces, between close-packed steps. In rev-vdW-DF2's tests of this slab with Cl, CO and an adatom, a finer k-mesh than the energies' moved an energy of adsorption by up to 0.02 eV (0.9%), a wider cell (where the site was the same) by 0.010 eV (0.5%), and more held layers by 0.007 eV (0.4%), where the percentages are of those energies' mean size.", "method": "Plane-wave PAW DFT in our DFT code. rev-vdW-DF2 made the structures and vibrations, from starts that learned potentials proposed, and r²SCAN+rVV10, optB88-vdW and RPBE are single points on those structures. optB88-vdW is close kin to rev-vdW-DF2, so their agreement shows little. RPBE has no dispersion, so it binds large fragments too weakly, to the slab and to each other. A star marks what is adsorbed. Energies are electronic, with no zero-point energy unless they say so. PET-MAD ran with D3 dispersion. The slab is Mo99, with its lowest 45 atoms held, in a cell of 1.67 nm² by 27.5 Å, with a dipole correction. Its k-mesh is 2×2 shifted for structures and 2×2 shifted for energies, which are extrapolated from a Gaussian smearing of 0.2 eV. Each energy had a search for lower electronic states. rev-vdW-DF2's also tested for a magnet, and the other methods have spin only where it found one. In a bond or a structure the slab's atoms are marked (s) and the layer's (l), and z is from the slab's highest atom under the layer alone. Atoms count as bonded within 1.22 times the sum of their covalent radii plus 0.1 Å, and hollows of different stacking aren't told apart. Wavenumbers are with the slab held still, so by the reduced mass the stretch of a bond to one of its atoms is too low, by up to about half where that atom is much the lighter. The layer is held still too, so the stretch of a heavy atom's bond to one of its light atoms can be several times too low. The layer's copies are spectators, and whatever the equation names is added to them. Every structure has that same count, which stay whole on the slab but are arranged anew, and its energy is taken against the layer alone, as its own search arranged it, which needn't be the lowest way. What is added can squeeze the spectators into the rest of a small cell, which can cost more than on a wide face at this coverage. Only a metal atom that is added, bare or in a complex, may bond to spectators, and not if one of its ligands is their like. Any other bond to one counts as another species, and so as another step. Whether such a layer would form, or last at a process's temperature, isn't tested here.", "the_layer_alone_in_rev-vdW-DF2": {"copies_by_their_bonds": {"C to 1 Mo (×2); C to 2 Mo (×4)": 1, "C to 1 Mo (×3); C to 2 Mo (×4); H to 1 Mo": 1}}, "known_errors": ["Against 9 binding energies of H, O and small molecules on Ru, Rh and Ir, derived from measurements, the mean absolute error was 0.33 eV (29% of the mean size) in rev-vdW-DF2, 0.49 (43%) in r²SCAN+rVV10, 0.33 (29%) in optB88-vdW and 0.29 (25%) in RPBE. In rev-vdW-DF2, all of them were too strong. RPBE's error is mostly that of NH₃ and two alkanes, which it binds too weakly or not at all. In rev-vdW-DF2, 7 differences between them of over 0.2 eV (0.61 on average) were 25% off, and 100% had the right sign. So rev-vdW-DF2 missed our pass mark (0.2 eV and 25%, with differences under 50% off and 85% right in sign). Trends between faces are barely tested. No measured case had a halogen, a precursor or a large ligand, or was on Mo or a compound.", "That check is of clean faces. Among spectators only two values were checked, water's binding among O on Ru and CO's barrier to burning among O on Rh (with 0.44 of a layer, against the measured 0.5), and the mean absolute error was 0.18 eV (20% of the mean size) in rev-vdW-DF2, 0.33 (37%) in r²SCAN+rVV10, 0.18 (21%) in optB88-vdW and 0.27 (30%) in RPBE. These are too few for a pass.", "A lower arrangement may exist. A fragment that is no step's reactant has seldom had such a start.", "Of 161 random states and tops on covered faces, a search twice as long from another seed found one lower by over 0.1 eV for 29 (18%), by 1.12 eV at most, and only a higher one for 25. It found one for 1 of the 2 that had none.", "In 14 random cases with no spin in the narrower cells, VASP's r²SCAN+rVV10 gave the saddles' heights over their two ends within 0.008 eV of this program's on average (1.0% of their mean size), and 0.04 eV at worst."], "search": "The learned potential PET-MAD relaxed 65 starts, and then 32 changes to the lowest. Another learned potential relaxed the lowest again. DFT relaxed 4 of the proposed structures.", "reaction": "2 NH3(g) → NH2NH* + 1.5 H2(g)", "its_energy_eV": {"covered": {"rev-vdW-DF2": -0.25, "r²SCAN+rVV10": -0.24, "optB88-vdW": -0.28, "RPBE": 0.73, "range": "1.01 eV, 269% of their mean size (0.04 eV without RPBE)", "signs": "differ, but only by RPBE's"}, "clean": {"rev-vdW-DF2": -0.35, "r²SCAN+rVV10": -0.35, "optB88-vdW": -0.36, "RPBE": 0.53}}, "rise_from_the_clean_face_eV": {"rev-vdW-DF2": 0.09, "r²SCAN+rVV10": 0.11, "optB88-vdW": 0.09, "RPBE": 0.2, "range": "0.11 eV, 90% of their mean size (0.02 eV without RPBE)", "signs": "agree"}, "in_rev-vdW-DF2": {"bonded": "N to 2 Mo; N to 1 Mo", "bonded_on_the_clean_face": "N to 2 Mo; N to 1 Mo", "bonds_to_the_slab_Å": {"N1–Mo(s)": [2.17, 2.21], "N3–Mo(s)": [2.32]}, "own_bonds_Å": {"N1–H2": 1.03, "N1–N3": 1.46, "N3–H4": 1.03, "N3–H5": 1.03}, "bader_charge_e": -0.55, "bader_charges_e": {"N1": -0.86, "H2": 0.33, "N3": -0.74, "H4": 0.35, "H5": 0.36}, "work_function_eV": {"the_layer_alone": 3.6, "with_it": 3.33}, "wavenumbers_cm-1": "174 181 329 347 445 542 681 859 1019 1185 1295 1542 3233 3274 3332", "to_the_nearest_spectators_Å": ["H4–H(l) 2.80", "H4–H(l) 3.75"], "structure_Å": "N1 0.00 0.00 1.48; H2 -0.21 0.31 2.44; N3 0.57 -1.35 1.49; H4 1.51 -1.35 1.90; H5 -0.04 -2.00 2.01; Mo(s) -1.53 -0.01 -0.07; Mo(s) 1.00 1.25 -0.05; Mo(s) 0.59 -1.70 -0.80; H(l) 2.69 -3.76 2.73; H(l) 4.52 0.88 2.04"}, "notes": ["Some of the clean face's values are from a cell of another width."], "run_times": ["a search for a fragment's layers with the learned potential PET-MAD (225 atoms): 5,498 s on 16 vCPUs (AMD EPYC).", "anneals by molecular dynamics, and relaxations with a learned potential, and not DFT (135 atoms): 91 s on one shared H100.", "relaxations with a learned potential, and not DFT, 2 runs (135 to 140 atoms): 1 to 2 s each on one shared H100.", "rev-vdW-DF2 relaxation of a slab in our DFT code, 8 runs (135 to 140 atoms): 321 to 758 s each on 16 vCPUs (AMD EPYC, Intel Xeon).", "rev-vdW-DF2 single point on a slab in our DFT code, with a search for lower electronic states, 3 runs (135 to 140 atoms): 79 to 937 s each on 16 vCPUs (AMD EPYC, Intel Xeon).", "a search for a fragment's poses with the learned potential PET-MAD (104 atoms): 168 s on 16 vCPUs (AMD EPYC).", "a search for a fragment's poses among spectators with the learned potential PET-MAD (140 atoms): 480 s on 16 vCPUs (AMD EPYC).", "r²SCAN+rVV10 single point on a slab in our DFT code, with a search for lower electronic states, 2 runs (135 to 140 atoms): 360 to 502 s each on 16 vCPUs (AMD EPYC).", "optB88-vdW single point on a slab in our DFT code, with a search for lower electronic states, 2 runs (135 to 140 atoms): 86 to 97 s each on 16 vCPUs (AMD EPYC).", "RPBE single point on a slab in our DFT code, with a search for lower electronic states, 2 runs (135 to 140 atoms): 60 to 239 s each on 16 vCPUs (AMD EPYC, Intel Xeon).", "rev-vdW-DF2 force constants of an adsorbate by finite differences in our DFT code (140 atoms): 1,211 s on 16 vCPUs (AMD EPYC)."]}